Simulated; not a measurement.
{"material": "amorphous Hf₅₂Nb₂₂Ti₁₅Al₁₁ oxide", "family": "amorphous high-κ oxides", "design": {"base": "Hf", "second": "Nb", "second_percent": 22, "third": "Al", "third_percent": 11, "fourth": "Ti", "fourth_percent": 15, "nitrogen": 0}, "nominal_atomic_percent": {"Al": 3.6, "Hf": 17.02, "Nb": 7.2, "O": 67.27, "Ti": 4.91}, "method": "One cell of this glass, which learned potentials quenched from the melt and DFT then relaxed. One cell's values scatter about the glass's. Springs kept the hot anions from pairing. So fast a quench leaves more disorder than a real glass has, and the composition may really crystallise or unmix. VASP then calculated the cells in r²SCAN+rVV10 at one k-point, without spin. A cell counts as relaxed if no force is over 0.15 eV/Å. A learned potential proposes how the ions follow a strain or a field, and directions in which it slides are pinned. That can leave one cell's modulus a fifth too high. The moduli are Voigt's averages, an upper bound. Neighbours are counted within 1.32 times the cation's usual distance to its three nearest anions, and their means are over the cations. The mean bond length averages each kind of bond's median. The formation energy is from the elements' crystals and molecules, whose runs had their own cutoff and k-meshes, with no correction. The electrons' responses are plain r²SCAN's. The spectrum is of independent electrons on a finer mesh, with the empty bands raised by HSE06's shift. Tauc's line is fitted where α is 30,000 to 200,000 per cm, and no gap is given where it ends well below the cells' lowest transitions. The index is at 633 nm, from ε∞ in a finite field, with that spectrum's dispersion.", "check_against_measurements": {"summary": "Against measurements on dense films and bulk glasses of oxides and oxynitrides, this method's mean error, and its root-mean-square error in a change, were: density 1% low and 5% (45 cases); Young's modulus 18% low and 21% (29 cases); index 1% high and 3% (34 cases); dielectric constant κ 3% low and 37% (76 cases); Tauc gap 13% low and 23% (31 cases, and 1 with no value). Over amorphous materials of all sorts, they were 1% high and 2% for 50 bond lengths, and 1% high and 13% for 53 coordination numbers. No formation energy or thermal conductivity was compared.", "properties": {"density": {"bar": "met", "least_change_taken_as_resolved": "12%"}, "Young's modulus": {"bar": "missed, with an error in a change of 21% (23% among films), against a bar of 11% and 64% for predicting no change", "least_change_taken_as_resolved": "26%"}, "refractive index": {"bar": "missed, with an error in a change of 4.1% among films, against a bar of 3.5% and 19% for predicting no change", "least_change_taken_as_resolved": "7%"}, "dielectric constant κ": {"bar": "missed, with an error in a change of 37% (45% among films), against a bar of 15% and 90% for predicting no change", "least_change_taken_as_resolved": "57%"}, "Tauc gap": {"bar": "missed, with an error in a change of 23%, against a bar of 9% and 39% for predicting no change", "least_change_taken_as_resolved": "26%"}, "mean bond length": {"bar": "missed, with an error in a change of 2.7% among films, against a bar of 2% and 22% for predicting no change", "least_change_taken_as_resolved": "4%"}, "mean coordination number": {"bar": "missed, with an error in a change of 13% (15% among films), against a bar of 10% and 69% for predicting no change", "least_change_taken_as_resolved": "17%"}}}, "atoms_in_the_cell": {"Al": 3, "Hf": 17, "Nb": 7, "O": 66, "Ti": 5}, "density_g_per_cm3": 7.192, "youngs_modulus_gpa": 126.815, "mean_coordination": 6.125, "mean_bond_length_angstrom": 2.038, "formation_energy_ev_per_atom": -3.425, "static_dielectric_constant": 20.264, "refractive_index": 2.177, "tauc_gap_ev": 4.344, "bulk_modulus_gpa": 128.915, "shear_modulus_gpa": 47.459, "electronic_dielectric_constant": 4.552, "hse06_gap_between_levels_at_gamma_ev": 4.497, "failures": [], "structure_from_the_learned_potential": {"cubic_cell_side_angstrom": 10.576, "positions_angstrom": {"Al": [[0.309, 1.375, 6.515], [7.94, 4.728, 5.036], [0.176, 10.323, 9.198]], "Hf": [[8.22, 9.765, 4.31], [5.245, 5.321, 10.559], [0.337, 4.821, 6.667], [2.024, 2.584, 8.904], [0.289, 9.404, 1.426], [0.79, 7.354, 4.564], [10.429, 4.44, 3.35], [9.373, 8.274, 7.173], [6.369, 4.035, 2.689], [2.374, 8.202, 7.284], [2.936, 2.503, 5.355], [7.184, 5.646, 7.881], [2.285, 10.208, 3.928], [3.04, 0.4, 0.757], [4.154, 5.814, 4.492], [5.34, 8.48, 2.264], [8.36, 6.811, 1.903]], "Nb": [[9.375, 4.273, 9.916], [6.861, 2.333, 10.09], [5.432, 1.112, 3.449], [2.519, 6.322, 1.468], [7.979, 9.541, 10.321], [7.492, 1.83, 6.544], [4.943, 8.37, 9.347]], "O": [[1.567, 0.4, 2.158], [7.248, 0.587, 0.401], [5.457, 2.832, 4.152], [4.294, 1.687, 1.999], [9.711, 0.197, 0.218], [0.687, 9.103, 7.915], [3.284, 4.866, 0.299], [4.341, 7.071, 0.963], [2.142, 4.639, 8.014], [8.379, 7.123, 8.408], [1.445, 9.882, 10.421], [3.963, 0.781, 4.705], [9.599, 4.026, 5.256], [9.441, 5.541, 0.637], [10.037, 2.57, 2.617], [5.895, 0.99, 6.961], [2.169, 8.808, 5.394], [7.815, 1.985, 8.454], [9.228, 0.968, 6.233], [8.298, 4.679, 3.217], [6.497, 9.379, 9.003], [2.416, 2.404, 0.41], [1.349, 7.51, 0.856], [10.08, 6.511, 3.137], [7.232, 2.126, 2.483], [7.635, 7.863, 3.539], [4.445, 9.492, 0.171], [9.298, 10.416, 2.726], [5.361, 1.561, 9.405], [6.245, 5.35, 4.388], [9.828, 8.702, 5.17], [5.107, 7.633, 4.132], [4.257, 4.689, 2.699], [0.994, 8.81, 3.193], [1.098, 5.278, 4.791], [7.186, 0.916, 4.811], [0.441, 6.924, 6.715], [5.767, 3.474, 0.72], [4.025, 9.401, 7.828], [3.827, 4.29, 5.834], [0.468, 3.586, 9.72], [6.048, 6.804, 9.403], [3.028, 0.811, 9.313], [3.826, 9.749, 2.594], [9.068, 9.694, 8.684], [0.596, 1.217, 8.284], [7.326, 4.37, 9.525], [2.303, 2.933, 3.509], [6.892, 8.366, 0.916], [7.22, 3.708, 6.37], [6.425, 10.051, 3.04], [7.435, 8.803, 6.055], [1.141, 2.957, 6.523], [1.448, 0.883, 5.28], [9.266, 8.295, 0.744], [8.164, 6.244, 5.953], [6.642, 5.777, 1.517], [9.352, 4.752, 7.991], [8.713, 2.743, 0.319], [3.43, 2.075, 7.319], [3.099, 6.638, 6.146], [3.48, 7.081, 8.671], [1.448, 4.713, 1.956], [5.688, 6.521, 6.676], [5.009, 4.661, 8.563], [2.665, 6.772, 3.326]], "Ti": [[6.674, 7.308, 5.299], [2.937, 3.429, 1.878], [8.906, 1.502, 1.829], [3.714, 5.377, 7.505], [4.422, 0.728, 8.045]]}}, "structure_relaxed_by_dft": {"cubic_cell_side_angstrom": 10.533, "positions_angstrom": {"Al": [[0.261, 1.34, 6.561], [7.88, 4.717, 5.028], [0.206, 10.262, 9.169]], "Hf": [[8.192, 9.761, 4.282], [5.188, 5.308, 10.482], [0.311, 4.815, 6.676], [2.044, 2.617, 8.874], [0.327, 9.271, 1.401], [0.818, 7.308, 4.561], [10.376, 4.418, 3.344], [9.317, 8.232, 7.115], [6.339, 4.043, 2.627], [2.373, 8.173, 7.272], [2.822, 2.538, 5.415], [7.135, 5.592, 7.867], [2.218, 10.196, 3.94], [3.022, 0.404, 0.796], [4.129, 5.818, 4.439], [5.304, 8.484, 2.213], [8.299, 6.769, 1.917]], "Nb": [[9.377, 4.262, 9.872], [6.86, 2.339, 10.278], [5.348, 1.039, 3.542], [2.481, 6.242, 1.444], [7.966, 9.412, 10.203], [7.465, 1.862, 6.609], [4.908, 8.314, 9.402]], "O": [[1.511, 0.37, 2.146], [7.302, 0.46, 0.358], [5.569, 2.801, 4.043], [4.229, 1.7, 2.038], [9.75, 0.106, 0.197], [0.681, 9.092, 7.853], [3.23, 4.809, 0.262], [4.289, 7.06, 0.874], [2.185, 4.648, 7.898], [8.335, 7.114, 8.419], [1.512, 9.78, 10.359], [3.901, 0.832, 4.782], [9.54, 4.01, 5.258], [9.371, 5.411, 0.758], [10.018, 2.563, 2.549], [5.864, 0.968, 6.913], [2.163, 8.8, 5.396], [7.734, 2.006, 8.43], [9.148, 0.939, 6.197], [8.249, 4.635, 3.218], [6.415, 9.326, 8.932], [2.277, 2.389, 0.463], [1.289, 7.407, 0.812], [10.026, 6.477, 3.169], [7.289, 2.256, 1.98], [7.597, 7.862, 3.516], [4.476, 9.495, 0.3], [9.279, 10.359, 2.691], [5.45, 1.542, 9.443], [6.216, 5.352, 4.353], [9.796, 8.678, 5.139], [5.084, 7.623, 4.092], [4.213, 4.698, 2.67], [1.006, 8.749, 3.187], [1.115, 5.217, 4.799], [7.117, 0.943, 4.718], [0.437, 6.894, 6.705], [5.578, 3.474, 0.716], [3.959, 9.387, 7.902], [3.855, 4.268, 5.755], [0.578, 3.804, 9.604], [6.027, 6.771, 9.335], [3.083, 0.891, 9.348], [3.826, 9.779, 2.701], [9.026, 9.684, 8.589], [0.599, 1.238, 8.324], [7.289, 4.339, 9.606], [2.282, 2.877, 3.523], [6.821, 8.273, 0.857], [7.146, 3.748, 6.383], [6.404, 10.041, 2.95], [7.391, 8.794, 6.021], [1.086, 2.933, 6.585], [1.383, 0.885, 5.309], [9.22, 8.203, 0.745], [8.129, 6.246, 5.939], [6.568, 5.77, 1.497], [9.24, 4.74, 7.953], [8.908, 2.569, 0.063], [3.449, 2.092, 7.33], [3.079, 6.629, 6.082], [3.483, 7.032, 8.631], [1.437, 4.679, 1.986], [5.642, 6.489, 6.64], [5.04, 4.638, 8.489], [2.645, 6.765, 3.287]], "Ti": [[6.631, 7.296, 5.272], [2.944, 3.35, 1.888], [9.014, 1.433, 1.69], [3.758, 5.369, 7.413], [4.463, 0.736, 8.078]]}}, "run_times": ["melt and quench on the learned potential PET-MAD-S 1.6 (with VASP's single points, to correct its pressure), 6 runs (97 to 104 atoms): 6,238 to 10,594 s each on 4 vCPUs (AMD EPYC).", "r²SCAN+rVV10 relaxation in VASP, 6 runs (97 to 104 atoms): 543 to 2,341 s each on 16 vCPUs (AMD EPYC, Intel Xeon).", "r²SCAN response to a field in VASP, 4 runs (97 to 104 atoms): 1,676 to 3,125 s each on 16 vCPUs (AMD EPYC).", "r²SCAN+rVV10 force constants in VASP, 4 runs (97 to 104 atoms): 901 to 1,323 s each on 16 vCPUs (AMD EPYC).", "r²SCAN+rVV10 elastic constants in VASP, 6 runs (97 to 104 atoms): 1,138 to 1,976 s each on 16 vCPUs (AMD EPYC).", "HSE06 levels in VASP, 4 runs (97 to 104 atoms): 207 to 356 s each on 16 vCPUs (AMD EPYC).", "r²SCAN optical spectrum in VASP, 4 runs (97 to 104 atoms): 795 to 963 s each on 16 vCPUs (AMD EPYC)."]}